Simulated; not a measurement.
{"formula": "GeSe2", "space_group": "P2_1/c", "property": "orbital make-up of the electronic states", "method": {"name": "r²SCAN+rVV10, with Löwdin's projections of the states", "program": "our DFT code", "known_error": "In our tests on 61 crystals, our DFT code and VASP agreed within 0.05 eV on a centre and 1 point on a share nine times in ten, but another choice of orbitals often changes a share by 10 to 60% of itself, and typically moves a centre by 0.1 eV, or by 0.3 for an early metal's d and 0.7 for a metal's p."}, "notes": ["Our DFT code projects the states on free atoms' orbitals, made orthogonal by Löwdin's method, and our own script averages over energy, so counts and shares are approximate.", "A shell's centre is the mean energy of the middle 80% of its filled states, over all its element's atoms, and its marks are the means around their 10% and 90% points. Its count includes its share of the bonds, so a formally empty shell has one too.", "Energies are from the valence-band top, and states are counted down to −17 eV. A shell may have gaps between its marks, so its centre is a mean and needn't be a level. Weight in a distant band can pull a mark far out, and the centre too.", "The shares of the highest filled and the lowest empty state are means over any states that are degenerate with them. Those within 0.3 eV can differ, since a flatter band nearby can outweigh that state.", "The rest of the states lies in shells that aren't named, such as most elements' outer s, or in no orbital, as between the atoms.", "These states are calculated without spin–orbit coupling, which would split Se 4p.", "The remaining notes are on the crystal's structure and ground state.", "A real form can lie above another if it is made at high pressure or temperature. DFT can also misrank two forms, as r²SCAN puts rutile above anatase, and hcp Co above bcc.", "The gap in r²SCAN+rVV10 is typically 20 to 30% too narrow, by our tests."], "caution": "The crystal's structure or ground state is in some doubt; see the notes after the results.", "values": {"filled_shells": {"Ge 4s": {"electrons_per_atom": 1.3, "centre_eV": -9.28, "lower_mark_eV": -14.3, "upper_mark_eV": -6.1}, "Ge 4p": {"electrons_per_atom": 2.2, "centre_eV": null, "lower_mark_eV": null, "upper_mark_eV": -2.0}, "Se 4p": {"electrons_per_atom": 4.3, "centre_eV": -2.11, "lower_mark_eV": -5.7, "upper_mark_eV": -0.4}}, "shares_within_0.3_eV_of_the_valence_band_top_percent": {"Se 4p": 97, "Ge 4p": 1, "the rest": 2}, "shares_within_0.3_eV_of_the_conduction_band_bottom_percent": {"Se 4p": 54, "Ge 4s": 30, "Ge 4p": 8, "the rest": 8}, "shares_of_the_highest_filled_state_percent": {"Se 4p": 98, "Ge 4p": 1, "the rest": 2}, "shares_of_the_lowest_empty_state_percent": {"Se 4p": 48, "Ge 4s": 30, "Ge 4p": 12, "the rest": 10}}, "structure": {"cell": {"a": 7.035, "b": 16.937, "c": 11.844, "beta": 90.84}, "sites": [["Ge", "4e", 0.1708, 0.1492, 0.2772], ["Ge", "4e", 0.1592, 0.5005, 0.2994], ["Ge", "4e", 0.342, 0.1537, 0.7216], ["Ge", "4e", 0.326, 0.6903, 0.2269], ["Se", "4e", 0.0824, 0.6605, 0.0948], ["Se", "4e", 0.1585, 0.2449, 0.1334], ["Se", "4e", 0.174, 0.0223, 0.1927], ["Se", "4e", 0.2296, 0.116, 0.9019], ["Se", "4e", 0.2774, 0.0358, 0.6195], ["Se", "4e", 0.326, 0.6775, 0.791], ["Se", "4e", 0.3278, 0.6071, 0.3863], ["Se", "4e", 0.4259, 0.1705, 0.4034]], "relaxed_in": "r²SCAN+rVV10", "starting_structure": "a calculated one from the Materials Project"}, "ground_state": {"method": "r²SCAN+rVV10", "program": "our DFT code", "energy_above_hull_meV_per_atom": 9, "magnetic_order": "none"}, "notes_on_the_results": {"notes": ["Part of Ge 4p lies far down, among the s bands, which pull its lower mark down to −12.9 eV, and can pull its centre too, which comes out at −5.32 eV, so neither is given as a value.", "The remaining notes are on the crystal's structure and ground state.", "The crystal lies 9 meV per atom above another structure of this formula, one from the Materials Project in space group I-42d, whose strongest bonds, judged by their lengths, form a three-dimensional network."]}, "run_times": {"this_property": ["Our DFT code, r²SCAN+rVV10 single point with density of states (48 atoms, 36 k-points, 160-point k-mesh for the density of states): 6.8 min on 16 vCPUs (AMD EPYC)."]}}